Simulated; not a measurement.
{"formula": "CuCmOS", "space_group": "P4/nmm", "property": "band gap", "method": {"name": "HSE06, without phonons or spin–orbit coupling, but for the values that name the coupling", "program": "dft", "known_error": "We have no test on such magnets, and in our tests on four magnetic dioxides of actinides HSE06 missed the measured gap by 0.3 eV on average."}, "notes": ["Whether the gap is direct is judged in the zone of the magnetic cell, which is twice as large as the crystal's primitive cell and folds its bands.", "That is with the moments along c, and is only an estimate, since a magnet's band edges may be other states in the two methods.", "The remaining notes are on the crystal's structure and ground state.", "Nearly all the compounds of Cm from which the hull is built are copies of like elements' compounds, so a missing competing phase is likelier than usual.", "r²SCAN can choose the wrong magnetic order, or give one to a crystal that really has none."], "structure": {"origin_choice": 2, "cell": {"a": 3.877, "c": 8.43}, "sites": [["Cu", "2a", 0.75, 0.25, 0], ["Cm", "2c", 0.25, 0.25, 0.3528], ["O", "2b", 0.75, 0.25, 0.5], ["S", "2c", 0.25, 0.25, 0.8329]], "relaxed_in": "r²SCAN", "starting_structure": "a guess, made by putting other elements into another crystal's structure, with its cell estimated from like compounds, by learned potentials and a fit to DFT's volumes"}, "values": {"band_gap_eV": 2.57, "gap_type": "direct", "least_direct_gap_eV": 2.57, "band_gap_with_spin_orbit_eV": 2.54}, "ground_state": {"method": "r²SCAN", "program": "dft", "energy_above_hull_meV_per_atom": 4, "band_gap_eV": 1.81, "band_gap_with_spin_orbit_eV": 1.78, "magnetic_order": "antiferromagnetic"}, "notes_on_the_results": {"notes": ["The gap with spin–orbit coupling is HSE06's, less the 0.03 eV that the coupling takes from the gap in r²SCAN on this structure."]}, "run_times": {"this_property": ["HSE06 single point (16 atoms, 32 k-points, spin-polarised): 93 s on 16 vCPUs (Intel Xeon)."]}}